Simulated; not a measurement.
{"formula": "C17H11NdO11", "space_group": "P-1", "property": "one free layer's structure and bands, and the energy to peel it off the crystal", "method": {"name": "r²SCAN+rVV10, with HSE06 for the gap that is marked so", "program": "our DFT code", "known_error": "In our tests its exfoliation energies lay within the wide scatter of measurements for three crystals and 35% under the one measurement for a fourth, the gaps of 11 monolayers were on average a fifth narrower than tunnelling spectra give on a substrate (which itself narrows them), and the ionisation energies of three dichalcogenides were within 0.15 eV of the usual values on a substrate, so that with the narrow gaps their affinities came out 0.4 to 0.6 eV too large, while wide-gap BN's ionisation energy was 1.5 eV too small. Those tests were all without HSE06."}, "notes": ["Energies are for each Å² that the layer has in the crystal.", "The layers touch through hydrogen atoms and may be held by hydrogen bonds, which hold none of the crystals in our tests.", "Here k is in the reciprocal vectors of the layer's cell.", "The band edges leave out the 4f levels of Nd, which may really lie in the gap and set the ionisation energy or the affinity.", "The layer's values leave out spin–orbit coupling.", "The shortest contact between the crystal's layers is H–O.", "The layer was relaxed with about 14 Å of vacuum between its images, keeping its symmetry, and wasn't tested for distortions or unstable vibrations. Its cell is converged to about 0.3% by its stress, with any steps made between relaxations in fixed cells.", "The space group and the ground state are the bulk crystal's, as are the sizes of the errors in the later notes, though their warnings about the method hold for the layer too.", "The remaining notes are on the crystal's structure and ground state.", "Nd is calculated as trivalent, with its 4f electrons held in the core, so their moment and levels are left out. Its PAW file is pslibrary's, regenerated with an added f projector that was set by agreement with VASP.", "The gap in r²SCAN+rVV10 is usually too narrow, but the 4f levels that are left out, above all Pr's and Tb's, can really lie inside a wide gap, and make the real one narrower still."], "caution": "Some of these results are doubtful; see the notes after them.", "values": {"exfoliation_energy_meV_per_Å2": 23.1, "exfoliation_energy_meV_per_atom": 36, "exfoliation_energy_without_relaxing_the_layer_meV_per_Å2": 30.7, "layer_band_gap_eV": 3.28, "layer_gap_is_direct": null, "layer_least_direct_gap_eV": 3.3, "layer_least_direct_gap_at": "k = (0.5, 0)", "layer_band_gap_hse06_eV": 4.09, "layer_ionisation_energy_eV": 5.92, "layer_electron_affinity_eV": 2.64, "layer_magnetic_order_without_4f_moments": "none", "layer_thickness_between_outermost_nuclei_Å": 7.99, "layer_strain_when_freed_percent": {"least": -3.5, "greatest": -0.2}, "layer_spacing_in_the_crystal_Å": 6.24, "shortest_contact_between_layers_Å": 1.65}, "structure": {"free_layer": {"layer_group_in_its_standard_setting": "p-1", "cell": {"a": 8.73, "b": 13.838, "gamma": 88.47}, "columns": ["element", "x", "y", "height_Å"], "atoms": [["Nd", 0.9895, 0.862, -0.627], ["Nd", 0.0105, 0.138, 0.627], ["H", 0.5727, 0.3208, -3.997], ["H", 0.434, 0.4189, -3.82], ["H", 0.9048, 0.8488, -3.356], ["H", 0.0767, 0.8223, -3.326], ["H", 0.6905, 0.2335, -2.353], ["H", 0.213, 0.1708, -2.139], ["H", 0.3158, 0.4677, -1.813], ["H", 0.5548, 0.9416, -1.751], ["H", 0.7931, 0.5334, -1.655], ["H", 0.006, 0.6118, -0.63], ["H", 0.4527, 0.749, -0.563], ["H", 0.5473, 0.251, 0.563], ["H", 0.994, 0.3882, 0.63], ["H", 0.2069, 0.4666, 1.655], ["H", 0.4452, 0.0584, 1.751], ["H", 0.6842, 0.5323, 1.813], ["H", 0.787, 0.8292, 2.139], ["H", 0.3095, 0.7665, 2.353], ["H", 0.9233, 0.1777, 3.326], ["H", 0.0952, 0.1512, 3.356], ["H", 0.566, 0.5811, 3.82], ["H", 0.4273, 0.6792, 3.997], ["C", 0.5025, 0.3635, -3.302], ["C", 0.4462, 0.2114, -2.374], ["C", 0.5992, 0.1824, -2.294], ["C", 0.3318, 0.1459, -2.129], ["C", 0.6376, 0.0849, -2.087], ["C", 0.5238, 0.0169, -1.926], ["C", 0.8046, 0.0584, -1.923], ["C", 0.3707, 0.0493, -1.895], ["C", 0.5591, 0.4935, -1.865], ["C", 0.4058, 0.5185, -1.636], ["C", 0.2435, 0.984, -1.542], ["C", 0.6746, 0.5564, -1.518], ["C", 0.3696, 0.6109, -1.15], ["C", 0.6356, 0.6483, -1.048], ["C", 0.4831, 0.6768, -0.9], ["C", 0.2112, 0.6442, -0.869], ["C", 0.7529, 0.72, -0.708], ["C", 0.2471, 0.28, 0.708], ["C", 0.7888, 0.3558, 0.869], ["C", 0.5169, 0.3232, 0.9], ["C", 0.3644, 0.3517, 1.048], ["C", 0.6304, 0.3891, 1.15], ["C", 0.3254, 0.4436, 1.518], ["C", 0.7565, 0.0159, 1.542], ["C", 0.5942, 0.4815, 1.636], ["C", 0.4409, 0.5065, 1.865], ["C", 0.6293, 0.9507, 1.895], ["C", 0.1954, 0.9416, 1.923], ["C", 0.4762, 0.9831, 1.926], ["C", 0.3624, 0.9151, 2.087], ["C", 0.6682, 0.8541, 2.129], ["C", 0.4008, 0.8176, 2.294], ["C", 0.5538, 0.7886, 2.374], ["C", 0.4975, 0.6365, 3.302], ["O", 0.9778, 0.7999, -3.041], ["O", 0.3976, 0.3045, -2.652], ["O", 0.6063, 0.4075, -2.425], ["O", 0.8514, 0.9733, -2.172], ["O", 0.2291, 0.9025, -2.055], ["O", 0.8885, 0.1251, -1.5], ["O", 0.1064, 0.5778, -0.868], ["O", 0.7214, 0.8084, -0.86], ["O", 0.1473, 0.0154, -0.666], ["O", 0.1831, 0.7302, -0.637], ["O", 0.8834, 0.6921, -0.259], ["O", 0.1166, 0.3079, 0.259], ["O", 0.8169, 0.2698, 0.637], ["O", 0.8527, 0.9846, 0.666], ["O", 0.2786, 0.1916, 0.86], ["O", 0.8936, 0.4222, 0.868], ["O", 0.1115, 0.8749, 1.5], ["O", 0.7709, 0.0975, 2.055], ["O", 0.1486, 0.0267, 2.172], ["O", 0.3937, 0.5925, 2.425], ["O", 0.6024, 0.6955, 2.652], ["O", 0.0222, 0.2001, 3.041]], "relaxed_in": "r²SCAN+rVV10"}, "bulk_crystal": {"cell": {"a": 8.808, "b": 8.715, "c": 12.559, "alpha": 81.83, "beta": 69.72, "gamma": 60.02}, "sites": [["Nd", "2i", 0.0831, 0.27, 0.0862], ["H", "2i", 0.0553, 0.0432, 0.348], ["H", "2i", 0.0635, 0.5384, 0.2709], ["H", "2i", 0.1367, 0.501, 0.6033], ["H", "2i", 0.16, 0.2323, 0.5621], ["H", "2i", 0.2133, 0.9043, -0.0088], ["H", "2i", 0.2695, 0.6032, 0.5169], ["H", "2i", 0.3407, 0.8744, 0.3854], ["H", "2i", 0.3892, 0.9344, 0.9462], ["H", "2i", 0.3809, 0.8289, 0.7889], ["H", "2i", 0.4537, 0.684, 0.0352], ["H", "2i", 0.4922, 0.4958, 0.6392], ["C", "2i", 0.1101, 0.9758, 0.7038], ["C", "2i", 0.153, 0.6455, 0.0606], ["C", "2i", 0.183, 0.5569, 0.2506], ["C", "2i", 0.2482, 0.6144, 0.1444], ["C", "2i", 0.2465, 0.4893, 0.525], ["C", "2i", 0.2583, 0.024, 0.6767], ["C", "2i", 0.2644, 0.1591, 0.6035], ["C", "2i", 0.2696, 0.5261, 0.3312], ["C", "2i", 0.3313, 0.3924, 0.8381], ["C", "2i", 0.3241, 0.1323, 0.2319], ["C", "2i", 0.3912, 0.93, 0.7307], ["C", "2i", 0.4001, 0.6411, 0.1178], ["C", "2i", 0.4059, 0.1987, 0.5865], ["C", "2i", 0.4294, 0.54, 0.3029], ["C", "2i", 0.4523, 0.9046, 0.3673], ["C", "2i", 0.4616, 0.0367, 0.2934], ["C", "2i", 0.492, 0.6001, 0.1965], ["O", "2i", 0.0316, 0.0065, 0.6247], ["O", "2i", 0.0674, 0.9086, 0.7939], ["O", "2i", 0.0728, 0.5563, 0.0656], ["O", "2i", 0.1474, 0.7596, 0.9862], ["O", "2i", 0.1578, 0.1638, 0.2775], ["O", "2i", 0.1888, 0.4811, 0.4357], ["O", "2i", 0.2087, 0.5073, 0.796], ["O", "2i", 0.2582, 0.9874, -0.0067], ["O", "2i", 0.3148, 0.2799, 0.9085], ["O", "2i", 0.3764, 0.1802, 0.1319], ["O", "2i", 0.416, 0.3385, 0.5252]], "relaxed_in": "r²SCAN+rVV10", "starting_structure": "a measured one from the Crystallography Open Database"}}, "ground_state": {"method": "r²SCAN+rVV10", "program": "our DFT code", "energy_above_hull_meV_per_atom": 184, "magnetic_order_without_4f_moments": "none"}, "notes_on_the_results": {"notes": ["The layer changes its shape when it's freed, with atoms moving by up to 0.8 Å.", "The layer's gap comes out indirect, with its valence top at k = (0, 0.5) and its conduction bottom at k = (0.5, 0), but by under 0.1 eV, too little for the method to settle.", "In HSE06, by our DFT code, at the same positions and without spin–orbit coupling, the layer's gap is 4.09 eV, direct or nearly so. The crystal's gap in HSE06 is 4.04 eV."]}, "run_times": {"this_property": ["Our DFT code, r²SCAN+rVV10 single point, 11 runs (80 atoms): from 14 s to 29 s (both of those: 30 k-points) on 16 vCPUs (AMD EPYC), summing to 4.2 min.", "Our DFT code, r²SCAN+rVV10 relaxation in a fixed cell, 10 runs (80 atoms): from 47 s (30 k-points, 10 steps) to 2.2 min (6 k-points, cell with vacuum, 23 steps) on 16 vCPUs (AMD EPYC), summing to 13 min.", "Our DFT code, r²SCAN+rVV10 single point with band energies, 2 runs (80 atoms, 6 k-points, cell with vacuum): 95 s (bands at 47 k-points) and 1.8 min (bands at 43 k-points) on 16 vCPUs (AMD EPYC).", "Our DFT code, HSE06 single point with band energies, 2 runs (80 atoms): 7.2 min (12 k-points, bands at 3 k-points) and 18 min (2 k-points, bands at 2 k-points, cell with vacuum) on 32 vCPUs (AMD EPYC).", "Together these used 19 vCPU-hours."]}}